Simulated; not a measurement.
{"formula": "Y2AlCrO6", "space_group": "P2_1/c", "property": "band gap and magnetic moments under pressure", "method": {"name": "r²SCAN+U (U = 1 eV on Cr), from cells of slightly less and more volume with the shape and atoms relaxed, at 0 K", "program": "dft", "known_error": "In our tests of r²SCAN on nine mostly stiff crystals without moments, the gap's dE/d ln V was on average 1.0 eV from the measured one and its dE/dP 7 meV per GPa, though a soft crystal's error per GPa can be many times that, and those tests say nothing of a magnet's slopes."}, "notes": ["The remaining notes are on the crystal's structure and ground state.", "In our tests on oxides, the gap in r²SCAN with a U missed measured ones by 0.5 eV on average, and was about as often too wide as too narrow.", "r²SCAN+U can choose the wrong magnetic order, or give one to a crystal that really has none."], "caution": "Some of these results are doubtful; see the notes after them.", "structure": {"cell": {"a": 5.217, "b": 5.436, "c": 9.102, "beta": 124.91}, "sites": [["Y", "4e", 0.265, 0.0611, 0.75], ["Al", "2a", 0, 0, 0], ["Cr", "2d", 0.5, 0, 0.5], ["O", "4e", 0.1481, 0.0293, 0.2442], ["O", "4e", 0.2447, 0.7068, 0.051], ["O", "4e", 0.3443, 0.1963, 0.049]], "relaxed_in": "r²SCAN+U (U = 1 eV on Cr)", "starting_structure": "a calculated one from the Open Quantum Materials Database"}, "values": {"gap_slope_with_pressure_meV_per_GPa": null, "gap_slope_with_log_volume_eV": null, "least_direct_gap_slope_with_log_volume_eV": null, "log_moment_slope_with_log_volume": 0.15, "hydrostatic_bulk_modulus_GPa": 210}, "ground_state": {"method": "r²SCAN+U", "program": "dft", "energy_above_hull_meV_per_atom": 3, "band_gap_eV": 3.65, "magnetic_order": "antiferromagnetic", "kind_of_order_is_decided_in_this_method": false}, "notes_on_the_results": {"notes": ["With 2% less and more volume (steps of 0.02 in ln V), and the shape and atoms relaxed, in the same magnetic order, the pressure changes by +4.37 and −4.01 GPa, which is a bulk modulus of 210 GPa. Each 1% of volume changes a by 0.31%, b by 0.35% and c by 0.33%, and the angles too.", "The r²SCAN+U gap changes by +49 meV when squeezed and by −58 meV when stretched. Those make no single slope. The squeezed side alone gives a dE/d ln V of −2.45 eV and the stretched side −2.88, and neither counts as a result.", "The least direct gap changes by +48 meV when squeezed and by −56 meV when stretched. Those make no single slope. The squeezed side alone gives a dE/d ln V of −2.38 eV and the stretched side −2.82, and neither counts as a result.", "The integral of the spin density's size, which is 0.32 μB per atom, changes by −0.29% when squeezed and by +0.31% when stretched, so d ln m/d ln V is 0.15.", "The remaining notes are on the crystal's structure and ground state.", "The magnetic order is undecided, since the lowest states are too close to rank with confidence.", "The gap depends on the order: in r²SCAN+U and on the same k-points, another state, with a net moment of 3.0 μB per formula unit, has a gap that is 0.23 eV narrower."]}, "run_times": {"this_property": ["r²SCAN+U relaxation in a fixed cell, 9 runs (40 atoms, 96 k-points, spin-polarised): from 66 s (1 step) to 2.5 min (4 steps) on 16 vCPUs (AMD EPYC), summing to 18 min.", "r²SCAN+U single point with band energies, 3 runs (40 atoms, 96 k-points, spin-polarised): from 76 s (bands at 45 k-points) to 93 s (bands at 77 k-points) on 16 vCPUs (AMD EPYC), summing to 4.3 min.", "Together these used 6.0 vCPU-hours."]}}